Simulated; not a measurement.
{"formula": "Cu2ZnSiS4", "space_group": "Pc", "property": "surface energy and band edges", "of": {"face": "(0 1 0)", "termination": "CuZnS2, with SiS at 0.98 Å beneath it as cut"}, "method": {"name": "r²SCAN on a slab, with HSE06 for the band edges that are marked so", "program": "dft", "known_error": "In our tests on ten faces, ionisation energies were on average 0.4 eV off in HSE06 and 0.8 in r²SCAN, and up to 1.1 and 1.7 too low (MgO), and seven faces' affinities 0.3 and 0.4 eV off on average, and up to 0.9 and 1.2; the surface energy is untested."}, "notes": ["The band edges are the crystal's own, and leave out the face's states in the gap.", "The cut breaks 4.4 Cu–S (2.30 Å) and 4.4 Zn–S (2.34 Å) bonds per nm², for the two new faces together.", "The slab is bare and stoichiometric. A learned potential (PET-OMat) chose its cut and starting positions, from which r²SCAN relaxed it, with its middle held. A reconstruction may have been missed.", "The remaining notes are on the crystal's structure and ground state.", "r²SCAN puts Cu's and Ag's filled d levels too high, so such a compound's gap is typically 0.6 to 1.1 eV too narrow, and can close."], "structure": {"cell": {"a": 6.112, "b": 6.368, "c": 9.575, "beta": 129.64}, "sites": [["Cu", "2a", 0, 0.1542, 0], ["Cu", "2a", 0.2458, 0.329, 0.7508], ["Zn", "2a", 0.747, 0.3254, 0.2467], ["Si", "2a", 0.5033, 0.1732, 0.499], ["S", "2a", 0.1566, 0.175, 0.5034], ["S", "2a", 0.3762, 0.3297, 0.2586], ["S", "2a", 0.6209, 0.1424, 0.9947], ["S", "2a", 0.8625, 0.3263, 0.7397]], "relaxed_in": "r²SCAN", "starting_structure": "a calculated one from the Materials Project", "slab": {"atoms": 48, "thickness_A": 19.1, "surface_cell": {"a": 6.11, "b": 7.37, "gamma": 90.0}}}, "values": {"surface_energy_J_per_m2": 0.37, "ionisation_energy_eV": 5.39, "electron_affinity_eV": 3.25, "ionisation_energy_hse06_eV": 6.08, "electron_affinity_hse06_eV": 3.02, "gap_at_face_eV": 2.02, "filled_surface_states_above_valence_top_eV": 0.11, "tensile_surface_stress_averaged_over_directions_N_per_m": 0.0, "outer_atoms_move_out_from_slab_middle_A": {"Zn": -0.61, "S": 0.1, "Cu": -0.57}}, "ground_state": {"method": "r²SCAN", "program": "dft", "energy_above_hull_meV_per_atom": 0, "magnetic_order": "none"}, "run_times": {"this_property": ["The learned potential PET-OMat, first guess at the structure, which DFT may not use (16 atoms): 9 s on 4 vCPUs (AMD EPYC).", "The learned potential PET-OMat, screening and relaxations of candidate slabs, 5 runs (at most 128 atoms): from 43 s (1 face) to 6.3 min (16 faces) on 16 vCPUs (AMD EPYC), summing to 11 min.", "r²SCAN relaxation in a fixed cell (32 atoms, 9 k-points, cell with vacuum, 5 steps): 57 s on 4 vCPUs (Intel Xeon 6975P-C).", "r²SCAN relaxation in a fixed cell (48 atoms, 9 k-points, cell with vacuum, 4 steps): 41 s on 16 vCPUs (Intel Xeon).", "r²SCAN single point, 7 runs: from 22 s (32 atoms, 4 k-points, cell with vacuum) to 39 s (32 atoms, 12 k-points, cell with vacuum) on 4 vCPUs, summing to 3.1 min.", "r²SCAN single point, 17 runs: from 28 s (48 atoms, 16 k-points, cell with vacuum) to 11 min (144 atoms, 27 k-points, cell with vacuum) on 16 vCPUs (AMD EPYC), summing to 46 min.", "r²SCAN single point with band energies (48 atoms, 12 k-points, bands at 20 k-points, cell with vacuum): 66 s on 16 vCPUs (AMD EPYC).", "r²SCAN single point with band energies (16 atoms, 36 k-points, bands at 1 k-point): 15 s on 4 vCPUs (AMD EPYC).", "HSE06 single point with band energies (16 atoms, 36 k-points, bands at 3 k-points): 45 s on 16 vCPUs (AMD EPYC).", "HSE06 single point (32 atoms, 4 k-points, cell with vacuum): 4.2 min on 16 vCPUs (AMD EPYC).", "Together these used 17 vCPU-hours.", "These runs were for 7 cuts of its faces together."]}}